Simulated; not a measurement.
{"material": "amorphous Si₈₁Y₁₄Al₅ oxynitride with 19% N", "nominal_atomic_percent": {"Al": 1.82, "N": 12.07, "O": 51.43, "Si": 29.57, "Y": 5.11}, "how_its_cells_were_made": "The learned potential PET-MAD-S 1.6 cooled 6 melts of about 100 atoms (starting temperature 4100 to 4300 K) at 89 to 94 K/ps, with its pressure corrected to DFT's, to 45% of their starting temperature, and then to 300 K in a few ps. VASP, in r²SCAN+rVV10 without spin, then relaxed each glass's atoms and volume at 0 K. Springs kept the hot anions from pairing. So fast a quench leaves more disorder than a real glass has, and the composition may really crystallise or unmix.", "cell": "Number 4 of 6. One cell's values scatter about the glass's.", "atoms_in_the_cell": {"Al": 2, "N": 12, "O": 52, "Si": 29, "Y": 6}, "structure": {"method": "A learned potential's quench, last relaxed in r²SCAN+rVV10 by our DFT code.", "cubic_cell_side_angstrom": 10.775, "positions_angstrom": {"Al": [[5.84, 10.75, 5.21], [8.54, 5.09, 1.85]], "N": [[1.72, 6.57, 4.9], [9.85, 0.69, 7.33], [2.14, 3.3, 4.99], [3.87, 5.0, 0.9], [6.71, 4.24, 5.39], [4.65, 10.51, 6.65], [7.09, 1.95, 9.9], [7.07, 5.33, 7.89], [1.7, 5.81, 7.5], [6.2, 6.38, 4.31], [1.87, 9.09, 3.45], [5.77, 6.8, 10.14]], "O": [[9.82, 6.03, 1.15], [6.09, 0.82, 3.58], [1.78, 6.36, 2.37], [4.68, 2.34, 1.53], [3.74, 1.42, 3.67], [3.72, 10.41, 1.94], [1.19, 9.8, 6.37], [3.38, 7.58, 0.79], [5.77, 0.17, 1.11], [0.76, 3.37, 8.11], [8.14, 8.27, 3.18], [9.9, 2.52, 10.29], [9.04, 1.91, 5.0], [3.39, 7.87, 6.68], [2.45, 1.17, 7.81], [7.32, 0.37, 6.25], [6.9, 9.97, 9.84], [3.93, 7.41, 3.59], [5.77, 9.08, 4.71], [7.15, 6.07, 1.76], [8.55, 6.37, 5.9], [8.72, 4.96, 3.63], [10.65, 4.26, 5.91], [8.13, 3.49, 1.3], [0.73, 0.55, 4.45], [10.23, 8.98, 4.62], [5.64, 2.98, 7.59], [9.47, 10.77, 2.97], [4.12, 5.52, 5.98], [9.76, 8.8, 7.51], [1.6, 5.85, 10.51], [0.73, 10.19, 8.98], [4.57, 3.99, 3.87], [10.59, 8.07, 10.25], [8.25, 8.15, 0.62], [1.85, 9.55, 0.45], [3.9, 9.67, 8.77], [5.81, 8.1, 7.69], [5.87, 8.27, 2.16], [2.6, 2.69, 10.69], [3.74, 5.72, 9.04], [4.68, 1.3, 9.18], [1.15, 0.57, 1.95], [8.01, 7.42, 8.48], [10.41, 8.49, 2.0], [8.16, 2.83, 7.25], [5.42, 3.95, 9.97], [2.09, 7.91, 9.09], [9.89, 5.52, 8.12], [2.46, 3.42, 2.45], [10.31, 2.52, 2.86], [8.24, 0.97, 0.97]], "Si": [[2.13, 10.04, 2.0], [6.9, 3.84, 7.03], [7.68, 5.57, 4.76], [2.64, 6.18, 0.98], [0.91, 9.69, 4.77], [3.43, 3.34, 1.1], [7.34, 7.63, 1.85], [1.15, 8.9, 9.92], [5.22, 5.05, 4.89], [4.78, 0.92, 2.4], [4.78, 5.41, 10.28], [2.72, 6.4, 6.23], [4.41, 8.92, 7.31], [8.45, 2.41, 0.09], [10.74, 10.04, 7.48], [0.03, 1.03, 3.03], [2.22, 6.28, 9.05], [2.32, 7.39, 3.6], [6.45, 6.79, 8.63], [9.8, 7.59, 0.77], [6.94, 0.49, 0.03], [8.61, 1.45, 6.47], [8.55, 6.16, 7.53], [9.5, 9.13, 3.19], [5.68, 2.58, 9.17], [3.26, 2.98, 3.85], [0.36, 4.75, 7.37], [5.46, 7.84, 3.77], [3.88, 0.45, 8.03]], "Y": [[8.02, 2.09, 3.19], [1.0, 2.08, 6.27], [7.82, 9.57, 7.88], [4.82, 8.94, 0.12], [1.03, 1.86, 9.61], [0.72, 4.61, 3.94]]}}, "density": {"method": "The volume that VASP's r²SCAN+rVV10 gave after the learned potential's quench.", "known_error": "It was 4% from the measured density (root mean square) in 45 oxide glasses and dense films.", "g_per_cm3": 3.19}, "thermal_conductivity": {"method": "Calculated by the harmonic theory of Allen and Feldman, in r²SCAN+rVV10 without spin, by our plane-wave PAW DFT code. That relaxed the cell's atoms again at its volume, to 0.003 eV/Å, and found its force constants by perturbation theory, at 500 eV and Γ. They were interpolated to 4×4×4 wavevectors, with the long-ranged forces of the Born charges. A mode's diffusivity sums its couplings to the others by the heat flux, and we gave that sum's delta function a Gaussian's standard deviation of 1.5 meV, which is four spacings of the lower half of the modes. The modes have Bose–Einstein statistics, and the structure is frozen at every temperature. Anharmonicity, the long free paths of sound waves, any electrons' heat and a film's interfaces are left out.", "known_error": "It usually reads low, and it failed its check on films. For about 55 bulk oxide glasses at room temperature, it gave a median 0.8 of the measured value, and 0.65 to 1.1 for eight in ten. About a quarter of those were measured as diffusivities, which we multiplied by our own heat capacities. For 19 oxide and nitride films the median was 0.8 too, but that range was 0.5 to 1.6, and it predicted the changes between one laboratory's films no better than assuming none. In–Zn and In–Ga–Zn oxides read 0.45 to 0.75, and no oxide of Hf or Zr could be checked. Other temperatures are nearly unchecked, and the cold values can be much lower still, as Si₃N₄'s was at 100 K.", "at_300_k_w_per_m_k": 0.873, "along_x_y_and_z_at_300_k_w_per_m_k": [0.859, 0.866, 0.892], "by_temperature_w_per_m_k": {"100 K": 0.391, "150 K": 0.569, "200 K": 0.7, "250 K": 0.798, "300 K": 0.873, "400 K": 0.977, "500 K": 1.04, "600 K": 1.08}}, "dielectric_response": {"method": "Perturbation theory in r²SCAN+rVV10 by our DFT code, on a shifted 2×2×2 mesh, with the ions' part from the harmonic modes at Γ. One soft mode can dominate that part in a cell.", "known_error": "These weren't themselves checked against measurements. In 356 oxide cells both constants were a median 2% above those of a method in VASP, whose static constant erred by about 25% against measured oxides. That one was 1.6 to 1.8 times too high for five of nine films with much La or Zr, and only 0.4 to 0.6 of the four highest measured constants, those of Nb₂O₅, SrTa₂O₆, LaLuO₃ and a bismuth borate.", "electronic_dielectric_constant": 2.96, "static_dielectric_constant": 8.12, "mean_born_charges_e": {"Al": 2.78, "N": -2.14, "O": -1.84, "Si": 3.24, "Y": 3.66}}, "run_times": ["r²SCAN+rVV10 relaxation, perturbation theory with a field and Allen–Feldman sums in our DFT code (101 atoms): 445 s on 16 vCPUs (AMD EPYC)."]}